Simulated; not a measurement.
{"formula": "Ca5Zn2Bi5", "space_group": "C2/m", "property": "plasma frequency and Fermi velocity", "method": {"name": "r²SCAN+rVV10", "program": "The DFT code and BoltzTraP2 26.3.1", "known_error": "In our tests on 28 metals, its plasma frequencies missed the measured ones by 13% in the median and were mostly too high, most of all in the magnets Fe and FeSn, at 1.7 and 2.6 times the measured."}, "notes": ["BoltzTraP2 interpolated the bands from 457 irreducible k-points. The sums over the Fermi surface are at 300 K, without spin–orbit coupling. The plasma frequency is Drude's, unscreened. All electrons are taken to have one mean free path λ, which isn't calculated. Correlations that make electrons heavier are left out."], "values": {"plasma_frequency_eV": 2.3, "rms_fermi_velocity_1e5_m_per_s": 4.02, "resistivity_times_mean_free_path_1e-16_ohm_m2": 41.6, "lowest_plasma_frequency_eV": 1.52, "highest_plasma_frequency_eV": 2.83, "resistivity_times_mean_free_path_along_best_axis_1e-16_ohm_m2": 29.0, "resistivity_times_mean_free_path_along_worst_axis_1e-16_ohm_m2": 77.5}, "structure": {"cell": {"a": 16.535, "b": 4.53, "c": 11.783, "beta": 128.05}, "sites": [["Ca", "2a", 0, 0, 0], ["Ca", "4i", 0.0976, 0, 0.4036], ["Ca", "4i", 0.1848, 0, 0.8166], ["Zn", "4i", 0.3693, 0, 0.8086], ["Bi", "2d", 0, 0.5, 0.5], ["Bi", "4i", 0.2525, 0, 0.3269], ["Bi", "4i", 0.4272, 0, 0.1188]], "relaxed_in": "r²SCAN+rVV10", "starting_structure": "a calculated one from the Alexandria database"}, "ground_state": {"method": "r²SCAN+rVV10", "program": "dft", "energy_above_hull_meV_per_atom": 119, "magnetic_order": "none"}, "notes_on_the_results": {"notes": ["The plasma frequency is 2.83 eV along a, 2.36 normal to the ab plane and 1.52 along b, with a root mean square of 2.30. On their own k-mesh, these sums have 0.36 states per eV and atom at the Fermi level.", "The resistivity times λ is 29.0 × 10⁻¹⁶ Ω m² at 6° from a, 40.5 at 6° from the normal to the ab plane and 77.5 along b, with a harmonic mean of 41.6."]}, "run_times": {"this_property": ["r²SCAN+rVV10 single point with band energies, 5 runs (12 atoms, 135 k-points): from 10 s (bands at 69 k-points) to 51 s (bands at 182 k-points) on 16 vCPUs, summing to 2.8 min.", "BoltzTraP2, band interpolation and Boltzmann transport, 3 runs (12 atoms, 3 bands): from 3 s (69 irreducible k-points) to 4 s (457 irreducible k-points) on 4 vCPUs (AMD EPYC), summing to 11 s.", "Together these used 46 vCPU-minutes."]}}